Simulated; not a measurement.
{"formula": "Zr5Zn2Bi", "space_group": "I4/mcm", "property": "a calculation that gave no result", "of": {"calculation": "magnetocrystalline anisotropy", "settings": {"functional": "r2SCAN", "self-consistent": false}}, "method": {"name": "magnetocrystalline anisotropy, for the crystal as relaxed in r²SCAN", "program": "dft"}, "notes": ["The remaining notes are on the crystal's structure and ground state.", "r²SCAN can give a metal moments that are too large, or that the real one lacks, and can choose the wrong order."], "structure": {"cell": {"a": 7.292, "c": 12.924}, "sites": [["Zr", "4c", 0, 0, 0], ["Zr", "16l", 0.1616, 0.6616, 0.1447], ["Zn", "8h", 0.3701, 0.8701, 0], ["Bi", "4a", 0, 0, 0.25]], "relaxed_in": "r²SCAN", "starting_structure": "a calculated one from the Alexandria database"}, "ground_state": {"method": "r²SCAN", "program": "dft", "energy_above_hull_meV_per_atom": 53, "magnetic_order": "ferromagnetic"}, "notes_on_the_results": {"notes": ["The anisotropy is not settled, since the spins' response to spin–orbit coupling could not be solved."]}, "run_times": {"this_calculation": ["r²SCAN single point with force-theorem magnetic anisotropy, stopped by an error (16 atoms, 5×5×5 k-mesh, spin-polarised): 77 s on 16 vCPUs (Intel Xeon)."]}}